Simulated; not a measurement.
{"formula": "Bi4NiS7", "space_group": "C2/m", "property": "band gap and magnetic moments under pressure", "method": {"name": "r²SCAN, from cells of slightly less and more volume with the shape and atoms relaxed, at 0 K", "program": "dft", "known_error": "In our tests of r²SCAN on nine mostly stiff crystals without moments, the gap's dE/d ln V was on average 1.0 eV from the measured one and its dE/dP 7 meV per GPa, though a soft crystal's error per GPa can be many times that, and those tests say nothing of a magnet's slopes."}, "notes": ["The slopes leave out spin–orbit coupling, which can change them.", "The remaining notes are on the crystal's structure and ground state.", "Without spin–orbit coupling, the gap in r²SCAN of a compound of Pb, Bi or Po can be far wider than the real one, as it is in PbTe and Bi₂Te₃.", "With spin–orbit coupling a gap in r²SCAN is usually too narrow, so it needn't be nearer the real one than the gap without.", "r²SCAN can choose the wrong magnetic order, or give one to a crystal that really has none."], "values": {"gap_slope_with_pressure_meV_per_GPa": -46.6, "gap_slope_with_log_volume_eV": 1.77, "least_direct_gap_slope_with_log_volume_eV": 1.84, "log_moment_slope_with_log_volume": 0.13, "hydrostatic_bulk_modulus_GPa": 38.1}, "structure": {"cell": {"a": 12.629, "b": 3.948, "c": 11.958, "beta": 104.12}, "sites": [["Bi", "4i", 0.12, 0, 0.4208], ["Bi", "4i", 0.3201, 0, 0.1583], ["Ni", "2a", 0, 0, 0], ["S", "2d", 0, 0.5, 0.5], ["S", "4i", 0.0289, 0, 0.8138], ["S", "4i", 0.2503, 0, 0.6388], ["S", "4i", 0.3594, 0, 0.9538]], "relaxed_in": "r²SCAN", "starting_structure": "a guess, made by putting other elements into another crystal's structure, and relaxing or resizing it with learned potentials"}, "ground_state": {"method": "r²SCAN", "program": "dft", "energy_above_hull_meV_per_atom": 28, "band_gap_eV": 1.07, "band_gap_with_spin_orbit_eV": 0.58, "magnetic_order": "antiferromagnetic"}, "notes_on_the_results": {"notes": ["With 2% less and more volume (steps of 0.02 in ln V), and the shape and atoms relaxed, in the same magnetic order, the pressure changes by +0.83 and −0.69 GPa, which is a bulk modulus of 38.1 GPa. Each 1% of volume changes a by 0.34%, b by 0.21% and c by 0.44%, and the angles too.", "The r²SCAN gap changes by −35 meV when squeezed and by +36 meV when stretched, so dE/d ln V is 1.77 eV and dE/dP is −46.6 meV per GPa.", "The least direct gap changes by −37 meV when squeezed and by +36 meV when stretched, so its dE/d ln V is 1.84 eV and its dE/dP is −48.4 meV per GPa.", "The integral of the spin density's size, which is 0.17 μB per atom, changes by −0.27% when squeezed and by +0.25% when stretched, so d ln m/d ln V is 0.13."]}, "run_times": {"this_property": ["r²SCAN relaxation in a fixed cell, 9 runs (24 atoms, 72 k-points, spin-polarised): from 33 s (3 steps) to 59 s (6 steps) on 16 vCPUs (AMD EPYC), summing to 7.0 min.", "r²SCAN single point with band energies, 3 runs (24 atoms, 72 k-points, spin-polarised): from 22 s (bands at 21 k-points) to 48 s (bands at 55 k-points) on 16 vCPUs (AMD EPYC), summing to 1.9 min.", "Together these used 2.4 vCPU-hours."]}}